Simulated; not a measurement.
{"formula": "Y4PTeSe2", "space_group": "P2/m", "property": "plasma frequency and Fermi velocity", "method": {"name": "r²SCAN+rVV10", "program": "The DFT code and BoltzTraP2 26.3.1", "known_error": "In our tests on 28 metals, its plasma frequencies missed the measured ones by 13% in the median and were mostly too high, most of all in the magnets Fe and FeSn, at 1.7 and 2.6 times the measured."}, "notes": ["BoltzTraP2 interpolated the bands from 777 irreducible k-points. The sums over the Fermi surface are at 300 K, without spin–orbit coupling. The plasma frequency is Drude's, unscreened. All electrons are taken to have one mean free path λ, which isn't calculated. Correlations that make electrons heavier are left out."], "values": {"plasma_frequency_eV": 3.66, "rms_fermi_velocity_1e5_m_per_s": 6.04, "resistivity_times_mean_free_path_1e-16_ohm_m2": 23.6, "lowest_plasma_frequency_eV": 2.92, "highest_plasma_frequency_eV": 4.07, "resistivity_times_mean_free_path_along_best_axis_1e-16_ohm_m2": 19.5, "resistivity_times_mean_free_path_along_worst_axis_1e-16_ohm_m2": 35.2}, "structure": {"cell": {"a": 7.08, "b": 4.089, "c": 7.263, "beta": 109.16}, "sites": [["Y", "2m", 0.2551, 0, 0.7813], ["Y", "2n", 0.238, 0.5, 0.2222], ["P", "1a", 0, 0, 0], ["Te", "1f", 0, 0.5, 0.5], ["Se", "1e", 0.5, 0.5, 0], ["Se", "1g", 0.5, 0, 0.5]], "relaxed_in": "r²SCAN+rVV10", "starting_structure": "a calculated one from the Alexandria database"}, "ground_state": {"method": "r²SCAN+rVV10", "program": "dft", "energy_above_hull_meV_per_atom": 42, "magnetic_order": "none"}, "notes_on_the_results": {"notes": ["The plasma frequency is 4.07 eV at 2° from a, 3.90 along b and 2.92 at 2° from the normal to the ab plane, with a root mean square of 3.66. On their own k-mesh, these sums have 0.35 states per eV and atom at the Fermi level.", "The resistivity times λ is 19.5 × 10⁻¹⁶ Ω m² at 2° from a, 21.1 along b and 35.2 at 2° from the normal to the ab plane, with a harmonic mean of 23.6."]}, "run_times": {"this_property": ["r²SCAN+rVV10 single point with band energies, 5 runs (8 atoms, 240 k-points): from 11 s (bands at 113 k-points) to 16 s (bands at 777 k-points) on 16 vCPUs (AMD EPYC), summing to 63 s.", "BoltzTraP2, band interpolation and Boltzmann transport, 3 runs (8 atoms, 4 bands): from 4 s (113 irreducible k-points) to 5 s (777 irreducible k-points) on 4 vCPUs (AMD EPYC), summing to 13 s.", "Together these used 18 vCPU-minutes."]}}